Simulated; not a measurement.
{"formula": "MnGa2O4", "space_group": "Imma", "property": "altermagnetism and spin splitting", "method": {"name": "r²SCAN+U (U = 1.7 eV on Mn)", "program": "dft", "known_error": "Its classing of a given order agreed with a second analysis for all 137 antiferromagnets in our tests, so it is as sure as the calculated order and structure."}, "notes": ["The remaining notes are on the crystal's structure and ground state.", "In our tests on oxides of divalent Mn or Ni, the gap in r²SCAN with a U was mostly too narrow, by up to 1.8 eV.", "r²SCAN+U can choose the wrong magnetic order, or give one to a crystal that really has none."], "structure": {"cell": {"a": 5.843, "b": 6.056, "c": 8.453}, "sites": [["Mn", "4c", 0.25, 0.25, 0.25], ["Ga", "4a", 0, 0, 0], ["Ga", "4e", 0, 0.25, 0.638], ["O", "8h", 0, 0.0026, 0.7681], ["O", "8i", 0.2357, 0.25, 0.995]], "relaxed_in": "r²SCAN+U (U = 1.7 eV on Mn)", "starting_structure": "a guess, made by putting other elements into another crystal's structure, and relaxing or resizing it with learned potentials"}, "values": {"is_altermagnet": false, "largest_spin_moment_within_a_sphere_μB": 4.17, "best_other_order_less_best_altermagnet_meV_per_magnetic_atom": -5.5}, "measured": ["Measured on MnGa2O4 (spinel, Fd-3m): ordered moment 3.6 μB (for Mn, Mn2+ on tetrahedral A sites, neutron diffraction)."], "ground_state": {"method": "r²SCAN+U", "program": "dft", "energy_above_hull_meV_per_atom": 66, "magnetic_order": "antiferromagnetic"}, "notes_on_the_results": {"notes": ["In the calculated order, spins are opposed in all of the Mn–Mn pairs at 2.92 Å. The real crystal's pattern can be another.", "It isn't an altermagnet, since a translation takes one spin's atoms to the other's, which makes the two spins' bands the same at every k-point. Of the orders that were searched, the best altermagnet lies 5.5 meV per Mn higher. That compares the best order of each sort on the structure and k-points of the search's rougher runs, and so leaves out what each gains by relaxing.", "The remaining notes are on the crystal's structure and ground state.", "The crystal lies 66 meV per atom above another structure of this formula, one built by analogy with a form of CoGa₂O₄, in space group Fd-3m."]}}